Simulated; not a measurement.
{"formula": "Mg2ZnGa8", "space_group": "P4/mmm", "property": "optical response and colour of a metal", "method": {"name": "r²SCAN", "program": "dft", "known_error": "In our tests on 21 metals, its reflectance near 633 nm missed the measured one by 4 percentage points in the median, but by 19 to 28 in copper, TiN and AuAl₂, and in an earlier test by 38 in VN."}, "notes": ["The spectrum is that of independent particles, without local fields or spin–orbit coupling. The free electrons' damping isn't calculated, but taken as 0.1 eV. The transitions between bands are smeared by 0.1 eV, and their lifetimes, which would smooth peaks and dips, are left out.", "A reflectance is a flat surface's at normal incidence, and the colour is that of its mirror reflection in daylight. They and ε are means over polarisations. The film is free-standing and has that mean ε, and the sunlight is AM1.5G. The sphere is far smaller than the wavelength, and a value for a range is a mean over photon energy.", "The lowest plasmon is taken as the first energy at which ε₁ rises through zero with an ε₂ under 2, or under 5 if that zero is sharp. The strongest peak of energy loss can lie far higher. Over 8 eV ε₁ often grazes zero, so the plasmon can be many eV wide, and another zero could have counted. Its energy hasn't been tested against measurement."], "structure": {"cell": {"a": 4.108, "c": 11.67}, "sites": [["Mg", "2g", 0, 0, 0.3243], ["Zn", "1a", 0, 0, 0], ["Ga", "2e", 0, 0.5, 0.5], ["Ga", "2h", 0.5, 0.5, 0.3123], ["Ga", "4i", 0, 0.5, 0.1415]], "relaxed_in": "r²SCAN", "starting_structure": "a calculated one from the Alexandria database"}, "values": {"unscreened_plasma_energy_of_free_electrons_eV": 8.33, "least_unscreened_plasma_energy_over_polarisations_eV": 7.91, "polarisation_of_plasmon_and_onset": "none, as they are those of the mean ε", "lowest_plasmon_eV": 13.59, "interband_onset_eV": null, "reflectance_percent": {"450 nm": 86, "550 nm": 85, "633 nm": 85, "650 nm": 85}, "permittivity_at_633_nm": {"ε1": -41, "ε2": 28}, "interband_ε2": {"0.5 eV": 176, "0.75 eV": 118, "1 eV": 67, "1.25 eV": 47, "1.5 eV": 43, "2 eV": 26, "3 eV": 8.7, "5 eV": 2.0}, "plasmonic_quality_−ε1/ε2_at_633_nm": 1.5, "colour_CIELAB": {"L*": 94, "a*": 0, "b*": -1, "C*": 1}, "sunlight_absorbed_by_an_opaque_piece_percent": 14, "daylight_through_a_10_nm_film_percent": 10, "width_of_hyperbolic_range_eV": 0.0, "absorption_of_a_small_sphere_in_water_um2_per_um3": {"400 to 700 nm": 4.4, "700 to 1350 nm": 1.3}, "mean_interband_ε2_from_800_to_2500_nm": 82}, "ground_state": {"method": "r²SCAN", "program": "dft", "energy_above_hull_meV_per_atom": 91, "magnetic_order": "none"}, "notes_on_the_results": {"notes": ["The free electrons' plasma energy is 8.33 eV (8.5 across c and 7.9 along c). With the transitions between bands, the lowest plasmon lies at 13.59 eV, where the mean ε₁ rises through zero and ε₂, with the free electrons' part, is 0.13.", "The mean ε₂ of the transitions between bands is already over 1 at 0.3 eV, the lowest energy that is looked at, so no onset is given. A clear window, in which it stays under 1 just above the plasmon, is looked for only where the plasmon lies under 5 eV.", "At 633 nm, depending on the polarisation, it reflects 84% across c and 87% along c, a contrast of 2 points by the unrounded values.", "The absorption of a small sphere of it in water has no strong, clear peak between 0.5 and 5 eV, but rises to 47 μm² per μm³ by 5 eV. The sphere's plasmon needs ε₁ near −3.5 and a small ε₂."]}, "run_times": {"this_property": ["r²SCAN single point with independent-particle optics (11 atoms, 324 k-points, 162-point k-mesh for the optics, 129 bands, k·p interpolation between the k-points): 2.0 min on 4 vCPUs (AMD EPYC)."]}}